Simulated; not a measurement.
{"formula": "NH4AgMoSe4", "space_group": "P1", "property": "relaxed structure and formation energy", "method": {"name": "r²SCAN+rVV10", "program": "dft", "known_error": "On molecular and organic crystals with hydrogen in our tests, none with a Hubbard U, it put 14 formation energies 0.1 eV per atom below their measured enthalpies, and made volumes 5% too small, on average. Its competing phases and elements may have used any of our builds. Put on one zero, their energies agreed within 0.13 meV per atom in nine of ten, but about one magnetic run in fifty ended in another state."}, "notes": ["The hull is built from a list of measured and predicted phases of these elements, in the same method. Most of those were relaxed by a learned potential and then loosely by DFT, which in a few left the potential's cell as it was.", "In our tests the cohesive energies of 22 transition metals missed by 0.4 eV per atom on average, and a compound carries its elements' errors in proportion.", "The formation energy leaves out zero-point energy, which matters with so much hydrogen, and in our tests those of compounds rich in N–H bonds lay 0.06 to 0.19 eV per atom below their measured enthalpies.", "A label such as H1 counts that element's sites, in the structure's order.", "Our list of phases has no other structure of this formula, so none was compared.", "r²SCAN+rVV10 puts Cu's and Ag's filled d levels too high, so such a compound's gap is typically 0.6 to 1.1 eV too narrow, and can close."], "structure": {"cell": {"a": 5.89, "b": 6.455, "c": 6.544, "alpha": 76.78, "beta": 63.09, "gamma": 63.06}, "sites": [["Ag", "1a", 0, 0, 0], ["Mo", "1a", 0.4996, 0.9991, 0.0013], ["N", "1a", 0.7535, 0.5023, 0.4976], ["H", "1a", 0.6268, 0.4133, 0.5708], ["H", "1a", 0.6568, 0.6599, 0.5752], ["H", "1a", 0.7959, 0.533, 0.3243], ["H", "1a", 0.9361, 0.404, 0.5176], ["Se", "1a", 0.1677, 0.9087, 0.3296], ["Se", "1a", 0.4112, 0.0886, 0.6672], ["Se", "1a", 0.5058, 0.3296, 0.0822], ["Se", "1a", 0.9186, 0.6669, 0.9203]], "relaxed_in": "r²SCAN+rVV10", "before_relaxation": {"source": "a calculated one from the Open Quantum Materials Database", "space_group": "P1", "cell": {"a": 5.948, "b": 6.551, "c": 6.684, "alpha": 75.48, "beta": 63.67, "gamma": 63.6}, "sites": [["Ag", "1a", 0, 0, 0], ["Mo", "1a", 0.4979, 0.9979, 0.0053], ["N", "1a", 0.7383, 0.5156, 0.5083], ["H", "1a", 0.619, 0.4194, 0.5703], ["H", "1a", 0.6317, 0.6705, 0.5843], ["H", "1a", 0.7906, 0.5503, 0.3348], ["H", "1a", 0.9122, 0.4251, 0.5417], ["Se", "1a", 0.1674, 0.9072, 0.3281], ["Se", "1a", 0.4096, 0.0903, 0.6726], ["Se", "1a", 0.5125, 0.3223, 0.0799], ["Se", "1a", 0.906, 0.6687, 0.9392]]}}, "values": {"formation_energy_eV_per_atom": -0.351, "energy_above_hull_meV_per_atom": 43, "cohesive_energy_eV_per_atom": 3.45, "band_gap_eV": 0.93, "gap_is_direct": false, "least_direct_gap_eV": 1.26, "density_g_per_cm3": 4.52, "volume_Å3_per_atom": 17.97, "magnetic_order": "none", "dimensions_of_bonding": 1, "is_polar": true, "nearest_neighbours_Å": {"N–H": 1.02, "Mo–Se": 2.33, "Ag–Se": 2.6}, "neighbours": {"Ag": "4 Se (1 at 2.60, 2 at 2.61 and 1 at 2.62 Å) and 2 Mo at 2.94 and 2.95 Å [AgSe₄ tetrahedron, angles 99 to 116°]", "Mo": "4 Se (2 at 2.33, 1 at 2.35 and 1 at 2.36 Å) and 2 Ag at 2.94 and 2.95 Å [MoSe₄ tetrahedron, angles 106 to 116°]", "N": "4 H (1 at 1.02, 2 at 1.03 and 1 at 1.04 Å)", "H1 and H2": "1 N at 1.03 Å, facing 1 Se at 2.54 to 2.74 Å (N–H···Se 163 to 165°)", "H3": "1 N at 1.04 Å, facing 1 Se at 2.46 Å (N–H···Se 169°)", "H4": "1 N at 1.02 Å, facing 1 Se at 3.06 Å (N–H···Se 169°)", "Se1, Se2, Se3 and Se4": "1 Mo at 2.33 to 2.36 Å and 1 Ag at 2.60 to 2.62 Å (Mo–Se–Ag 72 to 73°)"}, "lowest_mixture_of_other_formulas": [{"formula": "(NH4)2Se2", "space_group": "Amm2", "share_of_atoms": 0.364, "formation_energy_eV_per_atom": -0.3, "structure_is_from": "Alexandria"}, {"formula": "MoSe2", "space_group": "R3m", "share_of_atoms": 0.273, "formation_energy_eV_per_atom": -0.754, "structure_is_from": "the Materials Project"}, {"formula": "(NH4)2Se5", "space_group": "P2_1/c", "share_of_atoms": 0.227, "formation_energy_eV_per_atom": -0.278, "structure_is_by_analogy": true}, {"formula": "Ag2Se", "space_group": "P2_12_12_1", "share_of_atoms": 0.136, "formation_energy_eV_per_atom": -0.125, "structure_is_from": "the Materials Project"}], "energy_above_that_mixture_meV_per_atom": 43}, "notes_on_the_results": {"notes": ["DFT reaches this structure both by itself and after a learned potential has taken the relaxation's first steps. No distortion of lower symmetry was looked for, except any that an order of spins or orbitals brings, so the crystal may be unstable against one.", "Through its 4 Se, Ag shares edges with 2 Mo. Through its 4 Se, Mo shares edges with 2 Ag. That count leaves out N.", "The strongest bonds, judged by their lengths, form chains and separate NH₄ groups, and the shortest contact between those is H–Se at 2.46 Å. Between atoms other than H it is N–Se at 3.48 Å.", "The formation energy is relative to fcc Ag, bcc Mo, N₂ molecules, H₂ molecules and trigonal Se.", "No moments survive from a start with parallel spins.", "The band gap is indirect, from the zone-boundary point k = (0.5, 0.5, 0.5) to the zone-boundary point k = (0, 0.5, 0.5). The least direct gap lies at the zone-boundary point k = (0.5, 0.5, 0.5). Here k is in the reciprocal axes of the conventional cell."]}, "run_times": {"relaxation_and_ground_state": ["The learned potential PET-MAD, first guess at the structure, which DFT may not use (11 atoms): 25 s on 4 vCPUs (Intel Xeon).", "r²SCAN+rVV10 single point, 2 runs (11 atoms, spin-polarised): 9 s (48 k-points) and 10 s (4×4×4 k-mesh) on 16 vCPUs (Intel Xeon).", "r²SCAN+rVV10 relaxation, 3 runs (11 atoms): from 11 s (48 k-points, 6 steps) to 29 s (120 k-points, 10 steps) on 16 vCPUs (Intel Xeon), summing to 55 s.", "r²SCAN+rVV10 single point with band energies, 3 runs (11 atoms, 150 k-points): from 11 s (bands at 15 k-points) to 19 s (bands at 374 k-points) on 16 vCPUs (Intel Xeon), summing to 45 s.", "Together these used 33 vCPU-minutes."]}}